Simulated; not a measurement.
{"formula": "RaEuF5", "space_group": "C2/c", "property": "relaxed structure and formation energy", "method": {"name": "r²SCAN", "program": "dft", "known_error": "On oxides and halides in our tests, it missed measured formation enthalpies by 0.07 eV per atom and volumes by 1% on average."}, "notes": ["DFT took every step of the relaxation. No distortion of lower symmetry was looked for, except any that an order of spins or orbitals brings, so the crystal may be unstable against one.", "The values with spin–orbit coupling rest on a further run, with no atom moved and the spins started along c. All the others leave it out.", "The hull is built from a list of measured and predicted phases of these elements, in the same method. Most of those were relaxed by a learned potential and then loosely by DFT, which in a few left the potential's cell as it was.", "A label such as F1 counts that element's sites, in the structure's order.", "The formation energy is relative to bcc Ra, distorted bcc Eu (antiferromagnetic in r²SCAN) and F₂ molecules.", "Our list of phases has no other structure of this formula, so none was compared.", "Nearly all the compounds of Ra from which the hull is built are copies of like elements' compounds, so a missing competing phase is likelier than usual.", "r²SCAN puts Eu's filled 4f levels too high, which narrows the gap of a compound of divalent Eu or closes it, and its volume can be 5% too small. It also binds trivalent Eu too weakly, by about 0.6 eV for each Eu atom beyond its usual error, in our test against measurement.", "Radium has no stable isotope, so this crystal is radioactive.", "Beside the open 4f shell of trivalent Ce, Eu or Yb, the gap in r²SCAN usually opens at the 4f levels, and was 4 to 8 times too narrow in our tests on five oxides.", "With spin–orbit coupling a gap in r²SCAN is usually too narrow, so it needn't be nearer the real one than the gap without.", "r²SCAN can choose the wrong magnetic order, or give one to a crystal that really has none."], "caution": "Some of these results are doubtful; see the notes after them.", "structure": {"cell": {"a": 4.531, "b": 16.647, "c": 6.057, "beta": 92.57}, "sites": [["Ra", "4e", 0, 0.1726, 0.25], ["Eu", "4e", 0, 0.4271, 0.25], ["F", "4e", 0, 0.885, 0.25], ["F", "8f", 0.0142, 0.3167, 0.0147], ["F", "8f", 0.2213, 0.4644, 0.5933]], "relaxed_in": "r²SCAN", "before_relaxation": {"source": "a guess, made by putting other elements into another crystal's structure, with its cell estimated from like compounds, by learned potentials and a fit to DFT's volumes", "space_group": "C2/c", "cell": {"a": 4.522, "b": 16.624, "c": 6.346, "beta": 91.22}, "sites": [["Ra", "4e", 0, 0.1739, 0.25], ["Eu", "4e", 0, 0.4253, 0.25], ["F", "4e", 0, 0.8801, 0.25], ["F", "8f", 0.0127, 0.3135, 0.0087], ["F", "8f", 0.2262, 0.4625, 0.5984]]}}, "values": {"formation_energy_eV_per_atom": -4.06, "energy_above_hull_meV_per_atom": 0, "cohesive_energy_eV_per_atom": 5.21, "band_gap_eV": 1.01, "gap_is_direct": false, "least_direct_gap_eV": 1.02, "density_g_per_cm3": 6.88, "volume_Å3_per_atom": 16.3, "magnetic_order": "antiferromagnetic", "kind_of_order_is_decided_in_this_method": false, "net_moment_μB_per_formula_unit": 0.0, "formation_energy_with_spin_orbit_eV_per_atom": -4.069, "band_gap_with_spin_orbit_eV": 0.86, "dimensions_of_bonding": 3, "is_polar": false, "nearest_neighbours_Å": {"Eu–F": 2.29, "Ra–F": 2.75}, "neighbours": {"Ra": "10 F (8 at 2.75 to 2.79 and 2 at 3.18 Å)", "Eu": "8 F at 2.29 to 2.37 Å [EuF₈ square antiprism]", "F1": "2 Eu at 2.37 Å (146° apart) and 2 Ra at 3.18 Å", "F2": "1 Eu at 2.33 Å and 3 Ra (1 at 2.77 and 2 at 2.79 Å)", "F3": "2 Eu at 2.29 and 2.35 Å (113° apart) and 1 Ra at 2.75 Å"}, "shortest_distances_of_other_pairs_Å": {"Eu–Eu": 3.88}, "lowest_mixture_of_other_formulas": [{"formula": "RaEu2F8", "space_group": "C2/m", "share_of_atoms": 0.786, "formation_energy_eV_per_atom": -4.053, "structure_is_by_analogy": true}, {"formula": "RaF2", "space_group": "Fm-3m", "share_of_atoms": 0.214, "formation_energy_eV_per_atom": -4.072}], "energy_above_that_mixture_meV_per_atom": -3}, "notes_on_the_results": {"notes": ["The lowest orders that were compared lie within 1 meV per magnetic atom of each other, so in this method the crystal would order only below about 10 K, if at all, unless other pairs of spins couple more strongly.", "Through its 10 F, Ra shares faces with 2 Eu, edges with 6 Ra and 3 Eu, and corners with 2 Ra and 2 Eu. Through its 8 F, Eu shares faces with 2 Ra, edges with 3 Ra and 2 Eu, and corners with 2 Ra and 2 Eu.", "The relaxed crystal is itself among the listed phases, one built by analogy with a form of BaYF₅.", "Its Eu has a moment of about 6 μB, which marks it as trivalent, or nearly so. The real trivalent ion has no moment in its ground state, since its orbital moment, which is left out here, cancels its spin. r²SCAN also puts its one empty majority-spin 4f level at or just above the Fermi level, which closes any real gap or makes it far too narrow.", "The magnetic order is undecided, since the lowest states are too close to rank with confidence.", "The gap depends on the order: in r²SCAN and on the same k-points, another state, with a net moment of 6.0 μB per formula unit, has a gap that is 0.07 eV narrower.", "The band gap is indirect, from a point near k = (0.27, 0.05, 0.24) to the zone-boundary point k = (0, 1, 0.5). The least direct gap lies at a point near k = (0.22, 1, 0.27). Here k is in the reciprocal axes of the conventional cell."]}, "run_times": {"relaxation_and_ground_state": ["r²SCAN single point, 4 runs (14 atoms, spin-polarised): from 1.9 min to 3.4 min (both of those: 80 k-points, light settings) on 4 vCPUs (Intel Xeon), summing to 9.2 min.", "r²SCAN single point, 10 runs (spin-polarised): from 20 s (28 atoms, 40 k-points, light settings) to 2.6 min (14 atoms, 288 k-points) on 16 vCPUs, summing to 8.7 min.", "r²SCAN relaxation (14 atoms, 80 k-points, spin-polarised, 10 steps): 92 s on 16 vCPUs (AMD EPYC).", "r²SCAN single point with band energies, 2 runs (14 atoms, 162 k-points, spin-polarised): 83 s (bands at 97 k-points) and 83 s (bands at 32 k-points) on 16 vCPUs (AMD EPYC).", "r²SCAN single point with band energies (14 atoms, 36 k-points, bands at 13 k-points, spin-polarised): 3.5 min on 4 vCPUs (Intel Xeon).", "r²SCAN+SOC single point with band energies, 2 runs (14 atoms, 36 k-points): 2.1 min (bands at 13 k-points) and 9.6 min (with a search for the band edges over many further k-points) on 16 vCPUs (AMD EPYC).", "Together these used 7.4 vCPU-hours."]}}